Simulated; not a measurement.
{"formula": "CdS", "space_group": "F-43m", "property": "relaxed structure and ground state", "method": {"name": "revPBE+D3", "program": "dft", "in_general": "The crystal is relaxed with density functional theory in a plane-wave PAW code, using revPBE+D3, with spin. That is revPBE, a GGA functional, with the D3(BJ) correction for dispersion forces. DFT starts from a learned potential's guess (PET-MAD or PET-OMat) where that lies near the starting structure, and from the starting structure too where the guess goes far. A few collinear magnetic orders are tried wherever a moment survives, and the relaxation keeps the starting symmetry unless such an order lowers it. All this is at 0 K, for perfectly ordered crystals, without zero-point energy, spin–orbit coupling or a Hubbard U."}, "structure": {"cell": {"a": 5.835}, "sites": [["Cd", "4a", 0, 0, 0], ["S", "4c", 0.25, 0.25, 0.25]], "relaxed_in": "revPBE+D3", "starting_structure": "a measured one from the Crystallography Open Database", "before_relaxation": {"space_group": "F-43m", "cell": {"a": 5.81}, "sites": [["Cd", "4a", 0, 0, 0], ["S", "4c", 0.25, 0.25, 0.25]]}}, "values": {"volume_Å3_per_atom": 24.84, "density_g_per_cm3": 4.83, "formation_energy_eV_per_atom": -0.619, "band_gap_eV": 1.28, "least_direct_gap_eV": 1.28, "magnetic_order": "none"}, "measured": ["Measured at an unlisted temperature: a = 5.810 Å (Angewandte Chemie (German Edition) 46, 538, 1933; COD 1011251). Cells that old were often given in kX units, and so may be 0.2% too short. The relaxed volume is 1.3% larger."], "notes_on_the_results": {"notes": ["Relaxed CdS: space group F-43m, 2 atoms in the primitive cell, 24.84 Å³ per atom, 4.83 g/cm³", "Neighbours: Cd has 4 S at 2.53 Å [CdS₄ tetrahedron]. S has 4 Cd at 2.53 Å.", "Formation energy: −0.619 eV per atom, from hcp Cd (space group P6_3/mmc) and orthorhombic S₈ (space group Fddd).", "Magnetism: no moments survive from a start with parallel spins.", "Band gap (revPBE+D3): 1.28 eV, direct, at Γ."]}, "run_times": {"this_calculation": ["revPBE+D3 single point, 2 runs (2 atoms): 2 s (9×9×9 k-mesh) and 3 s (6×6×6 k-mesh, spin-polarised) on 4 vCPUs (Intel Xeon).", "revPBE+D3 relaxation (2 atoms, 6×6×6 k-mesh, 4 steps): 5 s on 4 vCPUs (Intel Xeon).", "revPBE+D3 single point with band energies, 2 runs (2 atoms, 6×6×6 k-mesh): 2 s (bands at 45 k-points) and 2 s (bands at 2 k-points) on 4 vCPUs (Intel Xeon).", "s-dftd3, D3 dispersion energies at several volumes (2 atoms): 1 s on 4 vCPUs (AMD EPYC).", "Together these used 60 vCPU-seconds."]}}